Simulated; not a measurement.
{"title": "Selective deposition: a molecule's loss from a full layer of CF₃C₂H₄SH [3,3,3-trifluoropropanethiol] on bare TiN(100), by heat", "notation": "A star marks what is bound to the surface. Where an atom or a bond is called the face's, it may be the layer's.", "scope": "Only a few sorts of loss were searched, and “the by-product” is whatever leaves the layer. The molecule's going back as it came isn't among them. What a scission leaves on the metal wasn't followed further. No other isomer of what leaves was searched.", "series": [{"series": "Selective deposition: a molecule's loss from a layer of CF₃C₂H₄SH [3,3,3-trifluoropropanethiol] on each surface, by heat", "what_changes": "the surface"}, {"series": "Selective deposition: a molecule's loss from a layer of each inhibitor on bare TiN(100), by heat", "what_changes": "the inhibitor"}], "method": {"slab": "The slab was cut from the bulk crystal, with 4 atomic layers. The lowest 2 are held at the bulk's places. Its pattern was then repeated in a wider cell. It carries a layer of C₃H₄SF₃ from CF₃C₂H₄SH, held by S–Ti bonds (CF₃C₂H₄SH → C₃H₄SF₃* + ½ H₂), with 10 in the cell, or 5.6 per nm². Learned potentials proposed that packing, and it's full by our own criterion. For each sort of loss up to three molecules were tried, from the half that the potential finds better held (or the nearest pairs, for a disulfide), and the easiest is given. A weaker one may go sooner, and the last ones later. For this record DFT relaxed all but the 80 held atoms of the slab's 270 (Ti₈₀C₃₀H₄₀N₈₀S₁₀F₃₀), in a periodic cell of 13.36 by 13.36 Å at 90° (1.78 nm²) that is 27.5 Å high.", "dft": "Plane-wave PAW DFT, with a cutoff of 570 eV (around which the plane waves fade out), a 2×2 mesh of k-points shifted from Γ by 0.5 and 0.5 of a step, Gaussian smearing of 0.2 eV and a dipole correction. Each gas is one molecule in a box, at the same cutoff. Structures were converged on r²SCAN+rVV10's own forces, to 0.03 eV/Å unless a doubt says otherwise, by our optimiser, in which a learned potential only chooses the next point. Each energy is then a single point with a search for lower electronic states, magnetic ones included. The values in optB88-vdW, rev-vdW-DF2 and RPBE are such single points on r²SCAN+rVV10's structures, and not those methods' own minima or saddles. RPBE has no dispersion term, so can put a state that dispersion binds, as it does a large adsorbed molecule, far too high.", "search_for_reactions": "The sorts of reaction were chosen by rule, from the molecule's groups and the face's sites. Each was searched with the potential PET-MAD (PET-MAD-S 1.6, learned from r²SCAN without spin), with D3(BJ) added, from many conformers at a few sites of each kind, by climbing from half-made bonds and by driving them. DFT followed the likeliest paths of the likeliest sorts, going by their tops and by how firmly their products are held. A product is its own path's, and a lower one may lie at another site. A saddle has a negative curvature in DFT, and was followed down on both sides. No barrier was searched for between the layer and a path's own start. A lower path, or another reaction altogether, may exist.", "warnings": "The optimiser's points go through the program's interface for dynamics, which can warn of a trajectory's energy whenever the search jumps to an unrelated structure. A real change of electronic state at a given structure shows against its single point, and is then listed as a doubt.", "states": "All of these are r²SCAN+rVV10's, unless a key names another method. An atom's number is its place in the cell, and a bonded neighbour is any atom within about 1.3 times the sum of the covalent radii, which at a saddle can be a mere contact. Energies count from the surface before the step, with any arriving gas far away. An imaginary wavenumber is from DFT's curvature along a direction that the optimiser's model gave, so its size is a lower limit. Atoms' moments are Hirshfeld's. Where a molecule has no bound empty level, its LUMO is a state of its box. The dipole is the whole cell's, and is positive where its positive end is on top. Lists of vibrations hold the other atoms still, and so can give a smaller imaginary one. Positions are those of the molecule and the atoms that hold it, with the vacuum along +z."}, "known_errors": ["This method's transition states missed our check against measurements: r²SCAN+rVV10 put 18 of 19, mostly of small molecules on silicon and metals, lower against the gas than experiments do, and was off by 0.38 eV on average (76% of their mean size, or 3.7 decades in a rate at 250 °C), and rev-vdW-DF2 by 0.30 eV (59%). A second check judged r²SCAN+rVV10's mean errors by pass marks that we fixed beforehand. Its measurements are mostly of small molecules, and its desorptions mostly of weakly bound ones, near 200 K. The 55 free-energy barriers to desorption from metals were 22% off, mostly too high, which passes, but is no better than guessing one value for all (rev-vdW-DF2 was 30% off, mostly too low, and misses). Without Au and Ag r²SCAN+rVV10's error is 32%, which would miss. The 31 on bare oxides and graphite were 18% off, which passes (rev-vdW-DF2 was 29% off, and misses). The 20 prefactors of desorption were 1.5 decades off, mostly too high, which only just passes, but is no better than guessing one value for all. The 16 free-energy barriers to a first reaction on metals were 26% off, mostly too low, which misses (rev-vdW-DF2 was 26% off, mostly too low, and misses). The 14 free-energy barriers to a layer's decomposition on metals were 51% off, mostly too high, which misses, and is no better than guessing one value for all (rev-vdW-DF2 was 50% off, and misses). The worst was four times too high, in a perfect layer that left its fragments no free site, and 3 more layers gave no value. The 10 chances that a precursor reacts at a collision were 4.2 decades off, too high in 8, which misses, and is no better than guessing one value for all (rev-vdW-DF2 was 4.0 decades off, too high in 8, and misses). About half of those references are our estimates from the dose that saturates a face, whereas the calculation is for its best site. The 12 chances that H₂ or CH₄ reacts at a collision with a metal were 1.6 decades off, too high in 12, which passes (rev-vdW-DF2 was 1.0 decades off, too high in 10, and passes). The 43 full layers' densities were 27% off, which misses. On metals the outcome was right for 42 of 43 molecules that react on heating, and 18 of 27 that leave whole, which misses. Another 5 of its slowest cases hadn't ended. No rate was checked for a precursor of Mo, Ru or Hf, on a native oxide, or for any precursor on a layer.", "Outside the rates, energies are electronic ones, extrapolated to no smearing, with no zero-point, thermal or entropy terms and no spin–orbit coupling. They hold for this slab and coverage, and the slab's size wasn't varied for this case.", "The layer is one small, perfect patch, and its neighbours' rearranging adds noise to every energy. A molecule beside a gap, a step or an earlier loss may go much sooner. One that has made further bonds to the face or to its neighbours, which this layer leaves out, may go much later.", "These are calculated steps on ideal slabs, and no forecast of whether or where a film grows, even where the methods agree. A rule that we built on such steps called 22 of 50 published cases of selective deposition rightly (44%), where always saying “no selectivity” gets 25."], "doubts": ["Like thiolates on this face pass their alkyl to a neighbour's S, over far lower tops. No such path was calculated here, so the layer may go sooner than this.", "Some of these results are doubtful; see the notes after them."], "reactions": [{"sort": "loss of an alkene", "equation": "C₃H₄F₃S* → C₃H₃F₃ + SH*", "reacting_bonds": {"where_the_path's_search_began": "with a hydrogen going to an S atom bonded to one C and two Ti, for the second molecule that was tried", "bonds_to_form": ["H257–S255"], "bonds_to_break": ["S255–C254", "C253–H257"]}, "outcome": "Two saddles were found on the path.", "doubts": ["Some of these results are doubtful; see the notes after them."], "values": [{"quantity": "energy of the highest saddle, from the surface before it", "eV": {"r²SCAN+rVV10": 3.16, "optB88-vdW": 3.03, "rev-vdW-DF2": 2.96, "RPBE": 2.89}, "agreement": "The slab's 3 methods with dispersion agree on the sign, and span 0.20 eV, or 6% of r²SCAN+rVV10's value. RPBE, without dispersion, has the same sign as r²SCAN+rVV10."}, {"quantity": "reaction energy with all the products on the surface, from the surface before it", "eV": {"r²SCAN+rVV10": 1.16, "optB88-vdW": 0.94, "rev-vdW-DF2": 0.96, "RPBE": 0.18}, "agreement": "The slab's 3 methods with dispersion agree on the sign, and span 0.22 eV, or 19% of r²SCAN+rVV10's value. RPBE, without dispersion, has the same sign as r²SCAN+rVV10."}, {"quantity": "reaction energy with the by-product in the gas, from the surface before it", "eV": {"r²SCAN+rVV10": 1.49, "optB88-vdW": 1.34, "rev-vdW-DF2": 1.14, "RPBE": -0.62}, "agreement": "The slab's 3 methods with dispersion agree on the sign, and span 0.35 eV, or 23% of r²SCAN+rVV10's value. RPBE, without dispersion, has the opposite sign to r²SCAN+rVV10."}, {"quantity": "desorption energy of the by-product, which includes the surface's relaxation afterwards, with no barrier searched for", "eV": {"r²SCAN+rVV10": 0.34, "optB88-vdW": 0.4, "rev-vdW-DF2": 0.18, "RPBE": -0.8}, "agreement": "The slab's 3 methods with dispersion agree on the sign, and span 0.22 eV, or 65% of r²SCAN+rVV10's value. RPBE, without dispersion, has the opposite sign to r²SCAN+rVV10."}], "notes": ["optB88-vdW's values are less sure, since the program warned of the path's end (density in vacuum).", "rev-vdW-DF2's values are less sure, since the program warned of the path's end (density in vacuum).", "RPBE's values are less sure, since the program warned of the path's end (density in vacuum)."], "states": [{"state": "the path's start", "is": "a minimum", "energy_eV": 0.0, "lengths_Å": {"H257–S255": 2.86, "S255–C254": 1.82, "C253–H257": 1.09}}, {"state": "saddle 1", "is": "a saddle", "energy_eV": 3.16, "lengths_Å": {"H257–S255": 1.49, "S255–C254": 1.84, "C253–H257": 1.76}, "angles_deg": {"C254–S255–H257": 75, "C253–H257–S255": 102}, "imaginary_wavenumber_per_cm": 1802, "bonded_neighbours_Å": {"C253": "H256 1.08, C254 1.48, C250 1.49", "C254": "H258 1.09, H259 1.09, C253 1.48, S255 1.84", "S255": "H257 1.49, C254 1.84, Ti131 2.72, Ti132 2.82", "H257": "S255 1.49"}, "bader_charges_e": {"C253": -0.07, "C254": -0.03, "S255": -0.31, "H257": 0.13}, "moments_muB": {"cell": -0.29, "C253": -0.34, "C254": -0.02, "S255": -0.07, "H257": 0.0}, "work_function_eV": 5.88, "dipole_e_Å": -3.25}, {"state": "intermediate 1", "is": "a minimum", "energy_eV": 2.46, "lengths_Å": {"H257–S255": 1.35, "S255–C254": 1.83, "C253–H257": 2.85}}, {"state": "saddle 2", "is": "a saddle", "energy_eV": 2.64, "lengths_Å": {"H257–S255": 1.35, "S255–C254": 2.08, "C253–H257": 3.13}, "angles_deg": {"C254–S255–H257": 100, "C253–H257–S255": 70}, "imaginary_wavenumber_per_cm": 480, "bonded_neighbours_Å": {"C253": "H256 1.08, C254 1.41, C250 1.48", "C254": "H258 1.08, H259 1.09, C253 1.41, S255 2.08", "S255": "H257 1.35, C254 2.08, Ti132 2.75, Ti131 2.76", "H257": "S255 1.35"}, "bader_charges_e": {"C253": 0.0, "C254": -0.01, "S255": -0.23, "H257": 0.0}, "moments_muB": {"cell": -0.45, "C253": -0.39, "C254": 0.0, "S255": -0.12, "H257": 0.0}, "work_function_eV": 5.86, "dipole_e_Å": -3.23}, {"state": "the path's end", "is": "a minimum", "energy_eV": 1.16, "lengths_Å": {"H257–S255": 1.35, "S255–C254": 3.59, "C253–H257": 5.07}, "bonded_neighbours_Å": {"C253": "H256 1.08, C254 1.32, C250 1.49", "C254": "H258 1.08, H259 1.08, C253 1.32", "S255": "H257 1.35, Ti132 2.60, Ti131 2.62", "H257": "S255 1.35"}, "bader_charges_e": {"C253": 0.0, "C254": -0.01, "S255": -0.46, "H257": -0.06}, "work_function_eV": 5.99, "dipole_e_Å": -3.36}, {"state": "the surface after the step", "is": "a minimum", "lengths_Å": {"H257–S255": 1.35}, "bonded_neighbours_Å": {"S255": "H257 1.35, Ti132 2.59, Ti131 2.62", "H257": "S255 1.35"}, "bader_charges_e": {"S255": -0.45, "H257": -0.07}, "work_function_eV": 5.8, "dipole_e_Å": -3.16}, {"state": "the leaving gas", "is": "a molecule of C₃H₃F₃", "bonded_neighbours_Å": {"C253": "H256 1.08, C254 1.32, C250 1.49", "C254": "H259 1.08, H258 1.08, C253 1.32"}, "bader_charges_e": {"C253": 0.0, "C254": 0.01}, "homo_lumo_gap_eV": {"r²SCAN+rVV10": 6.11}}], "vibrations_at_its_top": {"method": "r²SCAN+rVV10, harmonic, with imaginary wavenumbers written as negative", "moving_atoms": "C3H4F3S", "zero_point_energy_less_the_reactants_eV": -0.22, "wavenumbers_per_cm": [3195, 3156, 3027, 1706, 1439, 1374, 1212, 1192, 1146, 1115, 1085, 1062, 937, 860, 849, 722, 676, 642, 568, 545, 430, 401, 314, 268, 196, 168, 135, 103, 98, 89, 78, 45, -1805]}, "positions_Å": {"saddle 1": "Ti131 8.04 10.70 12.33; Ti132 10.69 12.02 12.30; F249 8.84 11.34 18.99; C250 8.05 12.13 18.24; F251 6.81 12.05 18.78; F252 8.48 13.40 18.42; C253 8.02 11.76 16.79; C254 8.62 12.64 15.75; S255 9.30 11.33 14.66; H256 7.14 11.21 16.49; H257 9.14 10.67 15.98; H258 9.46 13.22 16.11; H259 7.94 13.29 15.19", "the surface after the step": "Ti131 8.05 10.70 12.37; Ti132 10.67 12.00 12.37; S255 9.31 11.50 14.52; H257 9.91 10.37 14.94"}, "notes_on_the_results": {"doubts": ["The program warned of the electronic state or energy of the path's end (density in vacuum)."]}}, {"sort": "S–C scission", "equation": "C₃H₄F₃S* → C₃H₄F₃* + S*", "reacting_bonds": {"where_the_path's_search_began": "with the C brought to a Ti atom bonded to five N and one S, for the third molecule that was tried", "bonds_to_break": ["S266–C265"], "pairs_that_the_search_drew_together": ["C265–Ti129"]}, "outcome": "One saddle was found on the path.", "doubts": ["Some of these results are doubtful; see the notes after them."], "values": [{"quantity": "energy of the highest saddle, from the surface before it", "eV": {"r²SCAN+rVV10": 3.02, "optB88-vdW": 2.91, "rev-vdW-DF2": 2.97, "RPBE": 3.22}, "agreement": "The slab's 3 methods with dispersion agree on the sign, and span 0.11 eV, or 4% of r²SCAN+rVV10's value. RPBE, without dispersion, has the same sign as r²SCAN+rVV10."}, {"quantity": "reaction energy with all the products on the surface, from the surface before it", "eV": {"r²SCAN+rVV10": 2.29, "optB88-vdW": 2.33, "rev-vdW-DF2": 2.46, "RPBE": 2.48}, "agreement": "The slab's 3 methods with dispersion agree on the sign, and span 0.17 eV, or 7% of r²SCAN+rVV10's value. RPBE, without dispersion, has the same sign as r²SCAN+rVV10."}], "states": [{"state": "the saddle", "is": "a saddle", "energy_eV": 3.02, "lengths_Å": {"S266–C265": 2.73, "C265–Ti129": 3.54}, "imaginary_wavenumber_per_cm": 354, "bonded_neighbours_Å": {"Ti129": "N147 2.06, N159 2.08, N109 2.11, N153 2.15, N160 2.16, S211 2.65", "C265": "H269 1.08, H270 1.09, C264 1.50", "S266": "Ti135 2.36, Ti134 2.50"}, "bader_charges_e": {"Ti129": 1.91, "C265": -0.19, "S266": -0.79}, "moments_muB": {"cell": 0.64, "Ti129": -0.01, "C265": 0.39, "S266": 0.13}, "work_function_eV": 5.91, "dipole_e_Å": -3.28}, {"state": "the path's end", "is": "a minimum", "energy_eV": 2.29, "lengths_Å": {"S266–C265": 3.43, "C265–Ti129": 3.36}, "bonded_neighbours_Å": {"Ti129": "N159 2.07, N109 2.09, N147 2.13, N153 2.15, N160 2.17, S211 2.66", "C265": "H269 1.10, H270 1.10, C264 1.52, Ti128 2.16", "S266": "Ti135 2.12"}, "bader_charges_e": {"Ti129": 1.91, "C265": -0.37, "S266": -0.79}, "work_function_eV": 6.1, "dipole_e_Å": -3.5, "other_bonds_since_the_reactants": "Ti128–C265 formed, and N108–Ti128 and Ti134–S266 parted"}], "notes_on_the_results": {"doubts": ["By the path's end, Ti134–S266 parted too. The energies include that.", "The single point of the saddle, whose energy is the one used, lies 0.05 eV below the run that made its structure, so the two are probably in different electronic states."]}}], "notes_on_the_results": {"doubts": ["The layer is crowded, in that its weakest molecule gains 0.6 eV less than a lone one in r²SCAN+rVV10. Any one molecule's loss can relieve that, so a fast loss may only thin the layer.", "In C₃H₄F₃S* → C₃H₄F₃* + S* nothing was followed to the gas. Its products lie where the path ended, which may be far above their lowest places. So the molecule may decompose nearly as fast as it crosses that top."]}, "run_times": ["r²SCAN+rVV10 relaxation, with the learned potential PET-MAD choosing the steps, 2 runs (261 to 270 atoms): 673 to 803 s each on 32 vCPUs (Intel Xeon).", "r²SCAN+rVV10 single point, with a search for lower electronic states, 16 runs (261 to 270 atoms): 499 to 2,333 s each on 32 vCPUs (AMD EPYC, Intel Xeon).", "search for the step's paths with the learned potential PET-MAD and D3(BJ), 2 runs (270 atoms): 3,846 to 7,499 s each on 32 vCPUs (AMD EPYC, Intel Xeon).", "r²SCAN+rVV10 search for saddles and their ends in the DFT code, with the learned potential PET-MAD choosing the steps, 4 runs (270 atoms): 4,299 to 56,081 s each on 32 vCPUs (AMD EPYC, Intel Xeon).", "r²SCAN+rVV10 relaxation of a molecule in the DFT code, with the learned potential PET-MAD choosing the steps (9 atoms): 63 s on 8 vCPUs (Intel Xeon).", "r²SCAN+rVV10 single point of a molecule in the DFT code, with a search for lower electronic states (9 atoms): 88 s on 8 vCPUs (Intel Xeon).", "rev-vdW-DF2 single point of a molecule in the DFT code, with a search for lower electronic states (9 atoms): 17 s on 8 vCPUs (AMD EPYC).", "optB88-vdW single point of a molecule in the DFT code, with a search for lower electronic states (9 atoms): 17 s on 8 vCPUs (AMD EPYC).", "RPBE single point of a molecule in the DFT code, with a search for lower electronic states (9 atoms): 10 s on 8 vCPUs (AMD EPYC).", "rev-vdW-DF2 single point, with a search for lower electronic states (270 atoms): 327 s on 32 vCPUs (Intel Xeon).", "optB88-vdW single point, with a search for lower electronic states (270 atoms): 310 s on 32 vCPUs (AMD EPYC).", "RPBE single point, with a search for lower electronic states (270 atoms): 1,051 s on 32 vCPUs (Intel Xeon).", "rev-vdW-DF2 single points on 4 structures in the DFT code, with a search for lower electronic states (270 atoms): 1,664 s on 32 vCPUs (AMD EPYC).", "optB88-vdW single points on 4 structures in the DFT code, with a search for lower electronic states (270 atoms): 1,417 s on 32 vCPUs (AMD EPYC).", "RPBE single points on 4 structures in the DFT code, with a search for lower electronic states (270 atoms): 2,122 s on 32 vCPUs (Intel Xeon).", "rev-vdW-DF2 single points on 2 structures in the DFT code, with a search for lower electronic states (270 atoms): 874 s on 32 vCPUs (AMD EPYC).", "optB88-vdW single points on 2 structures in the DFT code, with a search for lower electronic states (270 atoms): 3,061 s on 32 vCPUs (Intel Xeon).", "RPBE single points on 2 structures in the DFT code, with a search for lower electronic states (270 atoms): 1,290 s on 32 vCPUs (AMD EPYC).", "r²SCAN+rVV10 force constants by finite differences in the DFT code, 4 runs (270 atoms): 1,329 to 25,000 s each on 32 vCPUs (AMD EPYC, Intel Xeon)."]}